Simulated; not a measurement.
{"formula": "Fe3Al2Si3", "space_group": "P-1", "property": "elastic stiffness", "method": {"name": "r²SCAN, from the stresses under strains of about 1% with the atoms relaxed, at 0 K", "program": "dft", "known_error": "In our tests of r²SCAN on semiconductors and insulators without moments, the bulk modulus was typically 6% from the measured one (167 crystals), and the shear modulus 4%, mostly too high (57)."}, "notes": ["The constants are the independent ones, in Voigt's notation, with x along a and y in the plane of a and b.", "The first three moduli are a polycrystal's, as Hill's means of Reuss's and Voigt's bounds, and they give the sound speeds and the Debye temperature. The hydrostatic bulk modulus is a single crystal's, in the limit of zero pressure. The minimum conductivity is Cahill's estimate of what vibrations alone would carry in the same solid fully disordered, at high temperature, and isn't the crystal's.", "An elastically stable crystal can still have unstable vibrations.", "The remaining notes are on the crystal's structure and ground state.", "In an intermetallic compound, boride, carbide or silicide of a transition metal, the gap in r²SCAN can be too wide as well as too narrow."], "structure": {"cell": {"a": 4.561, "b": 6.27, "c": 7.392, "alpha": 101.85, "beta": 106.78, "gamma": 100.58}, "sites": [["Fe", "2i", 0.0393, 0.2914, 0.4143], ["Fe", "2i", 0.1345, 0.3181, 0.0569], ["Fe", "2i", 0.3645, 0.028, 0.2328], ["Al", "2i", 0.0503, 0.6443, 0.272], ["Al", "2i", 0.4135, 0.6749, 0.0512], ["Si", "2i", 0.1802, 0.9771, 0.8876], ["Si", "2i", 0.2752, 0.0411, 0.5322], ["Si", "2i", 0.4582, 0.587, 0.6521]], "relaxed_in": "r²SCAN", "starting_structure": "a measured one from the Crystallography Open Database"}, "values": {"bulk_modulus_GPa": 187, "shear_modulus_GPa": 132, "young_modulus_GPa": 322, "poisson_ratio": 0.21, "elastically_stable": true, "elastic_constants_GPa": {"C11": 358, "C12": 107, "C13": 92.7, "C22": 349, "C23": 104, "C33": 370, "C44": 133, "C55": 138, "C66": 143, "C14": -4.5, "C15": 4.9, "C16": 7.1, "C24": 27.2, "C25": 10.0, "C26": -18.6, "C34": -1.4, "C35": -1.1, "C36": 10.5, "C45": -9.8, "C46": 13.0, "C56": 0.0}, "density_g_per_cm3": 5.31, "hydrostatic_bulk_modulus_GPa": 187, "bulk_modulus_bounds_GPa": [187, 187], "shear_modulus_bounds_GPa": [131, 134], "universal_anisotropy_index": 0.14, "bulk_over_shear_modulus": 1.41, "young_moduli_along_x_y_z_GPa": [312, 288, 326], "linear_compressibilities_along_x_y_z_per_TPa": [1.8, 1.83, 1.73], "longitudinal_sound_speed_km_per_s": 8.28, "transverse_sound_speed_km_per_s": 5.0, "mean_sound_speed_km_per_s": 5.52, "debye_temperature_K": 719, "minimum_lattice_thermal_conductivity_W_per_m_K": 1.9}, "measured": ["Measured: Debye temperature 640 K (polycrystal, 98% dense, from elastic constants, from ultrasonic sound velocities).", "Measured: Young's modulus 249 GPa (polycrystal, 98% dense, ultrasonic sound velocities).", "Measured: bulk modulus 152 GPa (polycrystal, 98% dense, ultrasonic sound velocities).", "Measured: longitudinal speed of sound 7.61 km/s (polycrystal, 98% dense, ultrasonic sing-around).", "Measured: shear modulus 102 GPa (polycrystal, 98% dense, ultrasonic sound velocities).", "Measured: transverse speed of sound 4.53 km/s (polycrystal, 98% dense, ultrasonic sing-around)."], "ground_state": {"method": "r²SCAN", "program": "dft", "energy_above_hull_meV_per_atom": 0, "magnetic_order": "none"}, "run_times": {"this_property": ["r²SCAN relaxation in a fixed cell for the elastic constants, 6 runs (16 atoms, 936 k-points): from 2.1 min (5 steps) to 4.4 min (6 steps) on 16 vCPUs, summing to 20 min.", "r²SCAN relaxation in a fixed cell for the elastic constants, 6 runs (16 atoms, 936 k-points): from 51 s (5 steps) to 60 s (6 steps) on one H100 GPU, summing to 5.7 min.", "Together these used 5.2 vCPU-hours and 5.7 min of an H100."]}}